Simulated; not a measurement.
{"property": "core-level binding energies and their shifts (XPS)", "surface": "bare Cu(100)", "species": "H (hydrogen atom), adsorbed whole. It is bonded to 4 Cu of the surface.", "structure_from": "r²SCAN+rVV10 in our DFT code relaxed it, after a search with a learned potential. It's the lowest structure found in which the adsorbate stays whole, and its reactions, which may lead lower, weren't searched for. In that functional it lies at -2.65 eV from the clean slab and the free adsorbate.", "series": ["Core levels after adsorption of single atoms on bare Cu(100), changing the element", "Core levels after adsorption of H on bare Cu, changing the face"], "slab": "The slab was cut from the bulk crystal, with 4 atomic layers. The lowest 2 are held at the bulk's places. Here its cell has 64 Cu and H in all, on 1.01 nm², which makes 0.99 of the added species per nm².", "definition": "A binding energy is the energy that takes one electron out of that atom's core shell, with the other electrons relaxed and the nuclei held, as in the main line of an X-ray photoelectron spectrum (XPS). It counts from the Fermi level. For a shift from a gas, the clean face's work function is added. A shift is this line less the other, so that a positive one is a higher binding energy. Its initial-state part is the change in the depth of the shell's Kohn–Sham level without a hole, and its final-state part is the rest, which is negative where the hole is better screened. Satellites, multiplets and vibrations are left out.", "method": "Plane-wave PAW DFT in VASP 6.6.1, in r²SCAN, RPBE and PBEsol, all on that one structure, with a cutoff of 450 eV, real-space projectors, Gaussian smearing of 0.15 eV, a shifted 4×4 mesh, and the Coulomb kernel cut off across the vacuum. The PAW files are Cu and H. Each energy is the difference of two self-consistent total energies, with and without the hole (ΔSCF). The hole is spherical and has no spin, and the rest of the core is frozen. The runs have no spin. The electron goes to the Fermi level. Our own classical correction, for a charge and its mirror image with the calculated dipole, takes out the repulsion of the hole's periodic images. Charges are Bader's, from critic2, and count the hole's own. They're only a rough guide to a shift, since a hole makes its atom's basin swell, and the border between two atoms of one element moves easily. So a species' gain of Bader electrons overstates what the hole draws from the slab, most of all where its atom is bonded to the surface. A bond here is a distance within about 0.4 Å of the sum of two covalent radii.", "scale": "The calculation gives only differences, so each functional is made to match one measured line of each element, which no shift depends on: Cu 2p3/2 at 932.7 eV from the Fermi level in copper (as given by the X-Ray Data Booklet).", "known_errors": "Our lab check was on faces of metals, clean and with atoms or small molecules. r²SCAN missed 19 measured shifts of the substrate's own top atoms by 0.07 eV on average, or 20% of their mean size (RPBE by 0.06 eV and PBEsol by 0.06 eV), and by 0.1 at most, and had the right sign in 15 of the 15 of 0.2 eV or more. It missed 34 binding energies by 0.20 eV on average, or 0.05% (RPBE by 0.26 eV and PBEsol by 0.27 eV), and by 0.7 at most. In a change of those from one species or surface to another it missed by 0.29 eV, or 23% of the changes' mean size. That met our own marks. On the molecules by which we chose the PAW files, r²SCAN's shifts differed on average from those of all-electron PySCF, whose whole core relaxes, by 0.09 eV for Cu (16%; 3 molecules; 0.10 eV in the final-state part alone). In tests on Al, Cu or Ru, a line moved by 0.02 eV on average and 0.07 at most with the holes twice as far apart, at the same coverage (6 holes, in PBEsol); by 0.01 eV on average and 0.02 at most with a finer k-mesh (6 holes, in PBEsol); by 0.04 eV on average and 0.14 at most with a cutoff of 600 eV and exact projectors (6 holes, in r²SCAN). At the top of a tall species the holes' distance moved one by 0.11 eV. No thicker slab of a metal was tested. No shift of a surface species from a free molecule was checked against measurements, and such a one also has the error of the face's vacuum level. The lines are for this coverage, and include the field of the species in the other cells. In three PBEsol tests outside metals, a quarter of the coverage moved a line by 0.14 to 0.37 eV, or 14 to 27% of the species' change to the vacuum level. A line also depends on its structure: bonds 0.02 Å shorter moved one molecule's Hf 4f by 0.22 eV.", "substrate": {"about": "Its own lines are of a hole in a supercell of 64 atoms of the bulk crystal, at the slab's calculated lattice. The scales' crystals have lattices of their own, so even a pure metal's line can differ a little from the one that sets its scale.", "binding_energy_eV": {"Cu 2p3/2": {"r²SCAN": 932.8, "RPBE": 932.81, "PBEsol": 932.81}}, "clean_face's_work_function_eV": {"r²SCAN": 4.59, "RPBE": 4.37, "PBEsol": 4.68}, "work_function_with_the_species_in_r²SCAN_eV": 4.59}, "lines": [{"line": "Cu 2p3/2", "atom": "Cu1", "which_is": "surface Cu bonded to H and 8 Cu", "atoms_like_it_with_itself": 4, "bond_lengths_ang": {"H": [1.86], "Cu": "2.48 to 2.53"}, "height_over_the_clean_face's_outermost_heavy_atom_ang": 0.0, "binding_energy_eV": {"r²SCAN": 932.6, "RPBE": 932.61, "PBEsol": 932.61}, "shifts": [{"from": "the substrate's own line", "eV": {"r²SCAN": -0.2, "RPBE": -0.2, "PBEsol": -0.21}, "initial-state_part_in_r²SCAN_eV": -0.43, "final-state_part_in_r²SCAN_eV": 0.23}], "in_r²SCAN": {"bader_charge_without_and_with_the_hole_e": [0.06, 0.52], "correction_for_the_hole's_images_already_included_eV": 0.0}}], "agreement_of_the_functionals": {"shifts_whose_sign_they_agree_on": 1, "shifts_whose_sign_they_disagree_on": 0, "their_mean_span": "0.00 eV, or 2% of the shifts' mean size"}, "clean_face's_top_atoms'_binding_energies_in_r²SCAN_eV": ["Cu bonded to 8 Cu, 0.0 Å deep: 932.43", "Cu bonded to 12 Cu, 1.7 Å deep: 932.76"], "structure": {"about": "In Å, with z along the outward normal. The atoms with lines are numbered, and the rest of the species and the slab's nearest atoms follow.", "cell_ang": [[10.07, 0.0, 0.0], [0.0, 10.07, 0.0], [0.0, 0.0, 16.0]], "atoms": ["Cu1 0.00 0.00 0.00", "H -1.24 -1.24 0.63", "Cu -2.48 0.00 0.00", "Cu 0.00 -2.48 0.00", "Cu 1.26 1.27 -1.75", "Cu 1.28 -1.24 -1.77", "Cu -1.24 1.28 -1.77", "Cu -1.24 -1.24 -1.82", "Cu 2.53 0.02 -0.03", "Cu 0.01 2.53 -0.03", "Cu -2.48 -2.48 0.00", "Cu 0.02 0.02 -3.56", "Cu 2.53 -2.50 -0.03", "Cu -2.50 2.54 -0.03", "Cu 2.53 2.54 -0.03"]}, "run_times": ["the ground state of a slab in VASP, in PBEsol and then RPBE and then r²SCAN (65 atoms): 1,715 s on 16 vCPUs (Intel Xeon).", "a core hole of a slab in VASP, in PBEsol and then RPBE and then r²SCAN (65 atoms): 1,318 s on 16 vCPUs (Intel Xeon)."]}